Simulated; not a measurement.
{"formula": "LaPdSn3", "space_group": "Pmn2_1", "property": "optical response and colour of a metal", "method": {"name": "r²SCAN", "program": "dft", "known_error": "In our tests on 21 metals, its reflectance near 633 nm missed the measured one by 4 percentage points in the median, but by 19 to 28 in copper, TiN and AuAl₂, and in an earlier test by 38 in VN."}, "notes": ["The spectrum is that of independent particles, without local fields or spin–orbit coupling. The free electrons' damping isn't calculated, but taken as 0.1 eV. The transitions between bands are smeared by 0.1 eV, and their lifetimes, which would smooth peaks and dips, are left out.", "A reflectance is a flat surface's at normal incidence, and the colour is that of its mirror reflection in daylight. They and ε are means over polarisations. The film is free-standing and has that mean ε, and the sunlight is AM1.5G. The sphere is far smaller than the wavelength, and a value for a range is a mean over photon energy.", "r²SCAN misplaces the f levels of La, so the transitions from or to them are unreliable.", "The lowest plasmon is taken as the first energy at which ε₁ rises through zero with an ε₂ under 2, or under 5 if that zero is sharp. The strongest peak of energy loss can lie far higher. Over 8 eV ε₁ often grazes zero, so the plasmon can be many eV wide, and another zero could have counted. Its energy hasn't been tested against measurement."], "structure": {"cell": {"a": 6.728, "b": 6.128, "c": 6.294}, "sites": [["La", "2a", 0, 0.14, 0], ["Pd", "2a", 0, 0.6066, 0.2437], ["Sn", "2a", 0, 0.905, 0.5422], ["Sn", "4b", 0.2402, 0.3235, 0.4402]], "relaxed_in": "r²SCAN", "starting_structure": "a calculated one from the Alexandria database"}, "values": {"unscreened_plasma_energy_of_free_electrons_eV": 3.03, "least_unscreened_plasma_energy_over_polarisations_eV": 2.05, "polarisation_of_plasmon_and_onset": "along a", "lowest_plasmon_eV": 12.29, "interband_onset_eV": null, "reflectance_percent": {"450 nm": 60, "550 nm": 60, "633 nm": 60, "650 nm": 60}, "permittivity_at_633_nm": {"ε1": -0.78, "ε2": 30}, "interband_ε2": {"0.5 eV": 23, "0.75 eV": 33, "1 eV": 43, "1.25 eV": 43, "1.5 eV": 36, "2 eV": 29, "3 eV": 14, "5 eV": 7.4}, "plasmonic_quality_−ε1/ε2_at_633_nm": 0.03, "colour_CIELAB": {"L*": 82, "a*": 1, "b*": 1, "C*": 1}, "sunlight_absorbed_by_an_opaque_piece_percent": 39, "daylight_through_a_10_nm_film_percent": 17, "width_of_hyperbolic_range_eV": 0.07, "absorption_of_a_small_sphere_in_water_um2_per_um3": {"400 to 700 nm": 13, "700 to 1350 nm": 3.4}, "mean_interband_ε2_from_800_to_2500_nm": 37}, "ground_state": {"method": "r²SCAN", "program": "dft", "energy_above_hull_meV_per_atom": 40, "magnetic_order": "none"}, "notes_on_the_results": {"notes": ["The free electrons' plasma energy is 3.03 eV (3.8 along a, 2.1 along b and 3.0 along c). The plasmon is given for light polarised along a, where the crystal conducts best. That polarisation's ε₁ first rises through zero at 0.65 eV, but with an ε₂ of 28 that is too damped to count as a plasmon. The lowest zero that is sharp, or has little loss, is the plasmon at 12.29 eV.", "Up to 8 eV, the mean ε₂ of the transitions between bands has a local peak of 47 at 1.1 eV. For light polarised along a, the ε₂ of the transitions between bands is already over 1 at 0.3 eV, the lowest energy that is looked at, so no onset is given. A clear window, in which it stays under 1 just above the plasmon, is looked for only where the plasmon lies under 5 eV.", "At 633 nm, by axis, ε is 1.2 + 30i along a, −0.07 + 30i along b and −3.5 + 29i along c. Depending on the polarisation, it reflects 59% along a, 60% along b and 61% along c, a contrast of 2 points.", "The absorption of a small sphere of it in water has no strong, clear peak between 0.5 and 5 eV, but rises to 71 μm² per μm³ by 5 eV. The sphere's plasmon needs ε₁ near −3.5 and a small ε₂.", "From 0.37 eV to 0.44 eV the crystal is hyperbolic: ε₁ is negative for one polarisation and positive for another, and in both larger in size than ε₂. The loss matters least at 0.40 eV, where ε is −57 + 46i along a, 34 + 28i along b and 3.3 + 24i along c. Its lower end is set by the positive ε₁, and just beyond it ε is 29 + 29i along b. Its upper end is set by the negative ε₁, and just beyond it ε is −38 + 39i along a.", "The remaining notes are on the crystal's structure and ground state.", "Another structure of this formula, one from OQMD in space group Cmmm, lies 40 meV per atom below the crystal."]}, "run_times": {"this_property": ["r²SCAN single point with independent-particle optics (10 atoms, 240 k-points, 120-point k-mesh for the optics, 178 bands, k·p interpolation between the k-points): 4.7 min on 4 vCPUs (Intel Xeon)."]}}